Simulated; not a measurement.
{"formula": "WCr2Al", "space_group": "Fm-3m", "property": "optical response and colour of a metal", "method": {"name": "r²SCAN", "program": "dft", "known_error": "In our tests on 21 metals, its reflectance near 633 nm missed the measured one by 4 percentage points in the median, but by 19 to 28 in copper, TiN and AuAl₂, and in an earlier test by 38 in VN."}, "notes": ["The spectrum is that of independent particles, without local fields or spin–orbit coupling. The free electrons' damping isn't calculated, but taken as 0.1 eV. The transitions between bands are smeared by 0.1 eV, and their lifetimes, which would smooth peaks and dips, are left out.", "A reflectance is a flat surface's at normal incidence, and the colour is that of its mirror reflection in daylight. They and ε are means over polarisations. The film is free-standing and has that mean ε, and the sunlight is AM1.5G. The sphere is far smaller than the wavelength, and a value for a range is a mean over photon energy. The dip is the lowest clear local minimum from 390 to 750 nm, and its place is only rough.", "These are the figures of the magnetic order that is given, and can change much with that order. The plasma energy and colour can be far off if the moments are false.", "The lowest plasmon is taken as the first energy at which ε₁ rises through zero with an ε₂ under 2, or under 5 if that zero is sharp. The strongest peak of energy loss can lie far higher. Over 8 eV ε₁ often grazes zero, so the plasmon can be many eV wide, and another zero could have counted. Its energy hasn't been tested against measurement.", "The remaining notes are on the crystal's structure and ground state.", "r²SCAN puts the magnetic metals Cr, Fe and Co too low in energy beside many of their compounds, so one that has been made can seem unstable, most of all where that element is among its competing phases.", "The magnetic orders were compared without spin–orbit coupling, which is strong on W, and can change which is lowest.", "r²SCAN can give a metal moments that are too large, or that the real one lacks, and can choose the wrong order."], "structure": {"cell": {"a": 6.022}, "sites": [["W", "4a", 0, 0, 0], ["Cr", "8c", 0.25, 0.25, 0.25], ["Al", "4b", 0.5, 0.5, 0.5]], "relaxed_in": "r²SCAN", "starting_structure": "a calculated one from the Alexandria database"}, "values": {"unscreened_plasma_energy_of_free_electrons_eV": 1.73, "lowest_plasmon_eV": 21.79, "interband_onset_eV": null, "reflectance_percent": {"450 nm": 60, "550 nm": 49, "633 nm": 48, "650 nm": 48}, "permittivity_at_633_nm": {"ε1": 19, "ε2": 18}, "dip_in_reflectance": {"wavelength_nm": 660, "reflectance_percent": 48}, "interband_ε2": {"0.5 eV": 27, "0.75 eV": 25, "1 eV": 26, "1.25 eV": 21, "1.5 eV": 20, "2 eV": 18, "3 eV": 39, "5 eV": 12}, "colour_CIELAB": {"L*": 76, "a*": 2, "b*": -9, "C*": 9}, "sunlight_absorbed_by_an_opaque_piece_percent": 48, "daylight_through_a_10_nm_film_percent": 19, "absorption_of_a_small_sphere_in_water_um2_per_um3": {"400 to 700 nm": 5.3, "700 to 1350 nm": 3.2}, "mean_interband_ε2_from_800_to_2500_nm": 24}, "ground_state": {"method": "r²SCAN", "program": "dft", "energy_above_hull_meV_per_atom": 62, "magnetic_order": "ferrimagnetic"}, "notes_on_the_results": {"notes": ["The mean ε₁ first rises through zero at 0.21 eV, but with an ε₂ of 68 that is too damped to count as a plasmon. The lowest zero that is sharp, or has little loss, is the plasmon at 21.79 eV.", "Up to 8 eV, the mean ε₂ of the transitions between bands has a local peak of 43 at 2.9 eV. It is already over 1 at 0.3 eV, the lowest energy that is looked at, so no onset is given. A clear window, in which it stays under 1 just above the plasmon, is looked for only where the plasmon lies under 5 eV.", "The absorption of a small sphere of it in water has no strong, clear peak between 0.5 and 5 eV, but rises to 44 μm² per μm³ by 5 eV. The sphere's plasmon needs ε₁ near −3.5 and a small ε₂."]}, "run_times": {"this_property": ["r²SCAN single point with independent-particle optics (4 atoms, 16×16×16 k-mesh, 57 bands, k·p interpolation between the k-points, spin-polarised): 52 s on 4 vCPUs (AMD EPYC)."]}}